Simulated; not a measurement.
{"formula": "TlPbI3", "space_group": "Cmcm", "property": "an insulator's band gap by Slater's half-occupation idea, a semilocal stand-in for GW", "method": {"name": "the DFT-1/2 method, starting from the crystal as relaxed in r²SCAN+rVV10", "program": "VASP 6.6.1; Quantum ESPRESSO 7.5 for the free atoms' tabulated potentials", "run_in": "PBEsol-1/2", "in_general": "Ferreira, Marques and Teles's method (2008) adds to PBEsol the change in an atom's potential on losing half an electron, cut off to give the widest gap. It is self-consistent, without spin–orbit coupling. Against Tran and Blaha's measured gaps (2017), ours average 0.3 eV too wide for 32 semiconductors (at worst 1.0), and too narrow for five wide-gap oxides (0.5), seven wide-gap halides (1.0), and copper(I) oxide and halides (0.9). Quantum ESPRESSO's atomic code gives that change in the potential, and VASP the levels. Our own scripts trim the change, add it to the PAW data, choose the shells and radii, and find the band edges.", "caveats": ["Its base functional and its rule for d shells were kept here partly because the alternatives overshot measured gaps further, and this crystal may have been among those compared."]}, "notes": ["In plain PBEsol, the valence top's projection on the atoms' orbitals is 82% I p and 18% Pb s. Half an electron was taken from I 5p."], "values": {"band_gap_in_PBEsol-1/2_in_eV": 3.25, "excess_of_the_least_direct_gap_over_the_band_gap_in_PBEsol-1/2_in_eV": 0.08}, "structure": {"cell": {"a": 4.617, "b": 14.915, "c": 11.796}, "sites": [["Tl", "4c", 0, 0.2473, 0.25], ["Pb", "4a", 0, 0, 0], ["I", "4c", 0, 0.919, 0.25], ["I", "8f", 0, 0.356, 0.5583]], "relaxed_in": "r²SCAN+rVV10", "starting_structure": "a measured one from the Crystallography Open Database"}, "notes_on_the_results": {"notes": ["Band gap in PBEsol-1/2, by VASP, on the structure that r²SCAN+rVV10 gave: 3.25 eV, indirect, from Γ to the zone-boundary point k = (0, 1, 0). The least direct gap is 3.33 eV, at the zone-boundary point k = (0, 1, 0). Here k is in the reciprocal axes of the conventional cell.", "The radius was scanned on a coarser k-mesh, where plain PBEsol gives a gap of 1.98 eV. With I 5p's potential cut off at 1.73, 2.02 and 2.37 Å, the gap is 3.04, 3.25 and 3.14 eV, so 2.07 Å was taken, at the peak of a curve through those.", "With the correction, Tl 6s holds 23% of the top on that mesh, short of the quarter from which a shell is corrected. Correcting it too would give 3.36 eV there, in place of 3.25. With the correction, Pb 6s holds 13% of the top on that mesh, short of the quarter from which a shell is corrected. Correcting it too would give 3.36 eV there, in place of 3.25. That threshold is only a convention, and a like crystal may fall on its other side.", "With the correction, the projection is 65% I p, 21% Tl s and 14% Pb s at the valence top, and 67% Pb p and 15% I s at the conduction bottom. Spin–orbit coupling, which is left out, would lower a bottom of Pb p and narrow the gap.", "Band gap in r²SCAN+rVV10 itself, by our DFT code in the ground state: 2.44 eV, direct, at the zone-boundary point k = (0, 1, 0)."]}, "run_times": {"this_calculation": ["VASP, PBEsol-1/2 ground state and band-edge search, with the coarser runs that choose the correction (10 atoms, 24 k-points): 4.4 min on 16 vCPUs (AMD EPYC)."]}}